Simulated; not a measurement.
{"formula": "Al2O3", "space_group": "C2/m", "property": "Seebeck coefficient against doping and temperature", "of": {"carriers": "electrons"}, "method": {"name": "Boltzmann equation at a constant relaxation time, on r²SCAN's bands with spin–orbit coupling", "program": "The DFT code and BoltzTraP2 26.3.1"}, "notes": ["BoltzTraP2 interpolated the bands from 268 k-points that symmetry leaves distinct, and misses further points near the edges by about 1 meV.", "Each mass is that of one parabolic band with as many electrons and the same conductivity or Seebeck coefficient.", "The values without an axis are for grains of all orientations side by side. In so low a symmetry the axes are the conductivity's principal ones, which are found anew at each doping and temperature.", "While one sign of carrier conducts, the coefficient depends on how the relaxation time changes with energy, and not on its length. The second set of values has scattering in proportion to the density of states, which in doped crystals missed measurements by more, nearly always falling short, and sometimes had the wrong sign.", "The highest power factor is sought among the dopings of 10¹⁷ to 10²¹ per cm³ that give the coefficient the carriers' own sign, and leave the Fermi level within 0.5 eV of the gap.", "Doping only moves the Fermi level in the static crystal's bands, which is crude at 10²¹ per cm³. Phonon drag and polarons are left out, and whether the crystal can be so doped or so heated isn't calculated.", "The remaining notes are on the crystal's structure and ground state.", "A real form can lie above another if it is made at high pressure or temperature. DFT can also misrank two forms, as r²SCAN puts rutile above anatase, and hcp Co above bcc.", "The gap in r²SCAN is typically 20 to 30% too narrow, by our tests."], "caution": "Some of these results are doubtful; see the notes after them.", "values": {"net_doping_per_cm3": [1e+18, 1e+19, 1e+20, 1e+21], "seebeck_coefficient_microvolt_per_K": {"300 K": [-374, -186, -55, null], "600 K": [-464, -270, -104, null], "900 K": [-518, -322, -143, null]}, "seebeck_coefficient_with_scattering_by_density_of_states_microvolt_per_K": {"300 K": [-326, -146, -34, null], "600 K": [-416, -224, -70, null], "900 K": [-468, -273, -102, null]}, "seebeck_coefficient_by_axis_microvolt_per_K": {"best conducting": {"300 K": [-374, -186, -55, null], "600 K": [-464, -270, -104, null], "900 K": [-518, -322, -143, null]}, "second": {"300 K": [-374, -187, -55, null], "600 K": [-464, -270, -104, null], "900 K": [-518, -322, -143, null]}, "third": {"300 K": [-374, -186, -55, null], "600 K": [-464, -270, -104, null], "900 K": [-518, -321, -142, null]}}, "conductivity_over_relaxation_time_1e18_per_ohm_m_s": {"300 K": [0.07, 0.7, 6.6, null], "600 K": [0.068, 0.68, 6.5, null], "900 K": [0.067, 0.66, 6.4, null]}, "conductivity_over_relaxation_time_by_axis_1e18_per_ohm_m_s": {"best conducting": {"300 K": [0.072, 0.71, 6.8, null], "600 K": [0.07, 0.69, 6.7, null], "900 K": [0.068, 0.68, 6.5, null]}, "second": {"300 K": [0.07, 0.7, 6.6, null], "600 K": [0.068, 0.68, 6.5, null], "900 K": [0.067, 0.66, 6.4, null]}, "third": {"300 K": [0.069, 0.68, 6.5, null], "600 K": [0.067, 0.66, 6.4, null], "900 K": [0.065, 0.65, 6.3, null]}}, "fermi_level_above_the_conduction_band_bottom_eV": {"300 K": [-0.05, 0.03, 0.19, null], "600 K": [-0.15, -0.02, 0.18, null], "900 K": [-0.27, -0.09, 0.16, null]}, "conductivity_mass_in_electron_masses": {"300 K": [0.4, 0.4, 0.43, null], "600 K": [0.41, 0.41, 0.43, null], "900 K": [0.42, 0.42, 0.44, null]}, "seebeck_mass_in_electron_masses": {"300 K": [0.4, 0.4, 0.4, null], "600 K": [0.4, 0.4, 0.41, null], "900 K": [0.4, 0.4, 0.41, null]}, "highest_power_factor_over_relaxation_time_1e10_W_per_m_K2_s": {"300 K": 2.6, "600 K": 7.2, "900 K": 13}, "doping_at_that_power_factor_per_cm3": {"300 K": 2e+19, "600 K": 6e+19, "900 K": 1e+20}, "seebeck_coefficient_at_that_power_factor_microvolt_per_K": {"300 K": -130, "600 K": -132, "900 K": -135}, "gap_of_these_bands_eV": 5.55}, "structure": {"cell": {"a": 11.809, "b": 2.91, "c": 5.62, "beta": 104.05}, "sites": [["Al", "4i", 0.0904, 0, 0.2957], ["Al", "4i", 0.342, 0, 0.1828], ["O", "4i", 0.1606, 0, 0.6089], ["O", "4i", 0.1735, 0, 0.067], ["O", "4i", 0.4952, 0, 0.7573]], "relaxed_in": "r²SCAN", "starting_structure": "a measured one from the Crystallography Open Database"}, "ground_state": {"method": "r²SCAN", "program": "dft", "energy_above_hull_meV_per_atom": 21, "magnetic_order": "none"}, "notes_on_the_results": {"notes": ["The bands have a gap of 5.55 eV, against a gap of 5.55 eV without spin–orbit coupling.", "Within 0.3 eV of their bottom, the conduction bands have minima at Γ (one valley).", "A null Seebeck coefficient at one doping is where the Fermi level would lie over 0.5 eV beyond the gap, which wasn't calculated.", "The remaining notes are on the crystal's structure and ground state.", "The crystal lies 21 meV per atom above another structure of this formula, a measured one (COD 2300448) in space group R-3c."], "on_the_method": {"known_error": "In our only tests with gaps over 1 eV in r²SCAN, on three oxides and TiCoSb, whose gaps reach 2.2 eV, it fell short of all 14 measured coefficients, typically by a third."}}, "run_times": {"this_property": ["r²SCAN+SOC single point with band energies, 3 runs (10 atoms, 96 k-points): from 6 s (bands at 128 k-points) to 8 s (bands at 138 k-points) on 16 vCPUs (AMD EPYC), summing to 20 s.", "BoltzTraP2, band interpolation and Boltzmann transport (10 atoms, 5 bands, 268 irreducible k-points): 8 s on 4 vCPUs (AMD EPYC).", "BoltzTraP2, band interpolation and search for valleys (10 atoms, 5 bands, 268 irreducible k-points): 5 s on 4 vCPUs (AMD EPYC).", "Together these used 6.2 vCPU-minutes."]}}